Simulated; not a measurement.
{"formula": "GdAg2", "space_group": "I4/mmm", "property": "an error bar on a formation energy", "method": {"name": "BEEF-vdW's ensemble, starting from the crystal as relaxed in r²SCAN", "program": "VASP 6.6.1", "settings": {"compare": "elements"}, "run_in": "BEEF-vdW", "as_run": ["Energies in BEEF-vdW, by VASP. Each spread is one standard deviation over its ensemble of functionals, with the structures and densities held.", "The crystal was relaxed again in BEEF-vdW, from its ground state's magnetic order, and its volume grew by 6.7%."], "by_quantity": ["formation energy: BEEF-vdW, with its ensemble's spread"], "in_general": "The crystal, its elements and competing phases are relaxed in BEEF-vdW, a trained functional with an ensemble of variants (Wellendorff et al., 2012). Of our 124 nonmagnetic compounds, 65% had a measured enthalpy within one spread. BEEF-vdW's formation enthalpies were 0.18 eV per atom too shallow for insulators, 0.12 for carbides, nitrides and borides, and about right for intermetallics. The spread misses errors that all variants share, as in NiO. VASP gives the energies, their parts, forces and stresses, and ASE makes the ensemble's members from the parts. Our own scripts step the structures to their minima, take differences between phases, and work out the members' spread and shares."}, "notes": ["Energies in BEEF-vdW, by VASP. Each spread is one standard deviation over its ensemble of functionals, with the structures and densities held.", "It wasn't set against any competing phase.", "All the ensemble's functionals are GGAs, so its spread leaves out what a U or exact exchange would do to d or f electrons with moments. Our 124 test compounds had no moments."], "structure": {"cell": {"a": 3.747, "c": 9.299}, "sites": [["Gd", "2a", 0, 0, 0], ["Ag", "4e", 0, 0, 0.328]], "relaxed_in": "r²SCAN", "starting_structure": "a measured one from the Crystallography Open Database"}, "values": {"formation_energy_in_BEEF-vdW_in_eV_per_atom": -0.283, "spread_of_the_formation_energy_over_BEEF-vdW's_ensemble_in_eV_per_atom": 0.08}, "notes_on_the_results": {"notes": ["The crystal was relaxed again in BEEF-vdW, from its ground state's magnetic order, and its volume grew by 6.7%.", "Formation energy: −0.283 eV per atom, with a spread of 0.080, from hcp Gd (space group P6_3/mmc, antiferromagnetic in BEEF-vdW, unlike the real metal) and fcc Ag (space group Fm-3m)."], "on_the_method": {"uncertainty_of_the_calculation": {"formation energy": "0.08 eV per atom"}}}, "run_times": {"this_calculation": ["VASP, BEEF-vdW single point, 2 runs (6 atoms, spin-polarised): 61 s (36 k-points, light settings) and 5.9 min (360 k-points) on 16 vCPUs (AMD EPYC).", "The learned potential PET-OMat, finite-difference Hessian to precondition DFT's relaxation (6 atoms): 7 s on 4 vCPUs (Intel Xeon).", "VASP, BEEF-vdW relaxation (6 atoms, 144 k-points, spin-polarised, 6 steps): 18 min on 16 vCPUs (AMD EPYC).", "VASP, BEEF-vdW single point with its error ensemble, 3 runs: from 16 s (1 atom, 18×18×18 k-mesh) to 5.7 min (6 atoms, 360 k-points, spin-polarised) on 16 vCPUs, summing to 8.8 min.", "Together these used 8.9 vCPU-hours."]}}